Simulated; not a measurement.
{"formula": "Ba3Sr4O7", "space_group": "Immm", "property": "point defect", "of": {"defect": "O vacancy", "site": ["O", "4j", 0.5, 0, 0.0735]}, "method": {"name": "r²SCAN supercell at one k-point, searched from several starting structures in PBEsol, corrected for its size, and set against HSE06's band edges", "program": "VASP 6.6.1, with our DFT code for the band edges and the permittivity, and pydefect 0.10.1 for the correction", "known_error": "Seven anion vacancies' levels were 0.6 eV from measured ones on average; formation energies were 0.5 eV off for Schottky and Frenkel pairs, nearly all in halides, and a like calculation of neutral oxygen vacancies was 0.8 eV off."}, "notes": ["The remaining notes are on the crystal's structure and ground state.", "The gap in r²SCAN is typically 20 to 30% too narrow, by our tests."], "caution": "Some of these results are doubtful; see the notes after them.", "structure": {"cell": {"a": 3.763, "b": 5.336, "c": 26.466}, "sites": [["Ba", "2a", 0, 0, 0], ["Ba", "4i", 0, 0, 0.1451], ["Sr", "4i", 0, 0, 0.2852], ["Sr", "4i", 0, 0, 0.4282], ["O", "2d", 0.5, 0, 0.5], ["O", "4j", 0.5, 0, 0.0735], ["O", "4j", 0.5, 0, 0.2221], ["O", "4j", 0.5, 0, 0.3597]], "relaxed_in": "r²SCAN", "starting_structure": "a calculated one from the Materials Project"}, "values": {"host_band_gap_eV": 3.86, "stable_charges": [2, 1, 0], "further_charges_may_be_stable": true, "transition_levels": [{"charges": "+2/+1", "above_valence_band_eV": 2.31, "below_conduction_band_eV": 1.54}, {"charges": "+1/0", "above_valence_band_eV": 3.75, "below_conduction_band_eV": 0.11}], "formation_energy_with_fermi_level_at_valence_band_top_eV": {"+2": -4.85, "+1": -2.54, "0": 1.21}, "formation_energy_with_fermi_level_in_mid_gap_eV": -1.0, "growth_for_these_energies": {"favours_the_defect": "most", "chemical_potentials_from_elements_at_0_K_eV": {"O": -5.46}, "in_equilibrium_with": ["the phases into which the crystal would decompose, in its place", "solid BaO from the Materials Project", "solid Ba₂O from our own calculations"]}, "opposite_growth": {"chemical_potentials_from_elements_at_0_K_eV": {"O": -1.1}, "in_equilibrium_with": ["the phases into which the crystal would decompose, in its place", "O₂ gas at 1000 K and 1 bar"], "adds_to_formation_energy_eV": 4.36}, "unpaired_electrons": {"+2": 0, "+1": 1, "0": 0}, "capture_of_a_carrier": {"charge_before": 1, "captures": "hole", "zero_phonon_line_eV": 2.31, "relaxation_energy_eV": 0.66, "mean_phonon_energy_meV": 43, "huang_rhys_factor": 15.2, "classical_barrier_to_nonradiative_capture_eV": 1.04, "emission_peak_if_radiative_eV": 1.66, "emission_width_at_300_K_eV": 0.48}}, "ground_state": {"method": "r²SCAN", "program": "our DFT code", "energy_above_hull_meV_per_atom": 36, "magnetic_order": "none"}, "notes_on_the_results": {"notes": ["Charges from +2 to 0 were calculated, in a supercell of 84 atoms whose images lie 11.3 Å apart. There, at one mean-value k-point, away from Γ, VASP relaxed seven defect structures with PBEsol, and then, with r²SCAN, the best at each charge that the defect held. A relaxation stops, often at its first step in the second functional, once it is predicted to gain under 4 meV more in the first or 8 meV in the second, and that gain is counted. One that runs out of steps may have up to 50 meV left. The size correction (after Kumagai and Oba) uses a static permittivity of 28 to 43 by axis. Of three sites it is on the one that is lowest at a charge of +2, by 0.25 and 0.27 eV in PBEsol. Its other charges were started only there, and on another site its levels may differ. Of the four sites that O has, only three were calculated.", "Aligned by the mean electrostatic potential, HSE06's valence-band top lies 0.75 eV below r²SCAN's, and its conduction-band bottom 0.33 eV above r²SCAN's, whose gap is 2.78 eV with the supercell's settings. Unless it is said below, a deep level stays put while those edges move, so its depth changes by that edge's shift.", "At a charge of +2, its 4 nearest Ba (at first 2.67 to 2.71 Å away) move about 0.15 Å outwards, and its 2 nearest Sr (at first 2.67 Å away) move about 0.25 Å outwards. At a charge of +1, with one unpaired electron and 75% of the atoms' spin on four Ba and two Sr, its 4 nearest Ba (at first 2.67 to 2.71 Å away) move about 0.1 Å outwards, and its 2 nearest Sr (at first 2.67 Å away) move about 0.2 Å outwards. At a charge of 0, its 4 nearest Ba (at first 2.67 to 2.71 Å away) move about 0.05 Å outwards, and its 2 nearest Sr (at first 2.67 Å away) move about 0.15 Å outwards.", "These energies put the crystal 36 meV per atom above its competing phases of other formulas, so it is taken as level with them, which narrows the chemical potentials' range or fixes them.", "At a charge of +1 the defect can capture a hole from the valence-band top, which frees 2.31 eV. The atoms then move, by 2.0 amu^½ Å in mass-weighted distance, and give 0.66 eV to phonons, so the emission peaks at 1.66 eV. Of that relaxation, 0.35 eV is the correction for the cell's size, mostly for the ions' polarisation beyond it. The motion and its forces are only those within the cell. By the forces that set off that motion, the phonons' mean energy is 43 meV, and so the Huang–Rhys factor is 15. That makes the band 0.40 eV wide at half its height in the cold, and 0.48 eV at 300 K. The two states' parabolas cross 1.0 eV up, which is the classical barrier to capture without light. Any error in HSE06's gap passes into these energies. Stiff modes rule the phonons' mean energy, so the Huang–Rhys factor is a lower bound. The hole is taken from its band's edge, though by this method it first traps itself in this crystal, by 0.36 eV, which would lower the zero-phonon line by as much. In our tests in GaN, this method's emission peaks were 0.15 to 0.9 eV too low.", "No run was made at a negative charge, since the search stops where PBEsol shows no level of the defect's own for more electrons, so such a state isn't ruled out.", "O₂ is taken as no richer than at 1000 K and 1 bar, and all else is at 0 K. With the Fermi level less than 2.54 eV above the valence-band top its energy is below zero, so it would form until it had pushed the Fermi level back.", "The level (+1/0) lies inside r²SCAN's own conduction band, and would leave the gap if it moved with that edge to HSE06's. HSE06 often makes so wide a gap too narrow, by a few tenths of an eV or, in the widest, by over 2 eV, so levels may lie further from one edge or both than is given, and one just inside the true gap may be missed. The edges' error also passes into the formation energies of charged states, and of those with a shallow or localised carrier."]}, "run_times": {"this_property": ["Our DFT code, r²SCAN single point (14 atoms, 48 k-points): 7 s on 4 vCPUs (Intel Xeon 6975P-C).", "Our DFT code, HSE06 single point with band energies (14 atoms, 49 k-points, bands at 3 k-points): 86 s on 16 vCPUs (AMD EPYC).", "Our DFT code, r²SCAN single point with band energies (14 atoms, 120 k-points, bands at 4 k-points): 12 s on 4 vCPUs (Intel Xeon 6975P-C).", "Our DFT code, r²SCAN DFPT Γ-point phonons, permittivity and Born charges with their ground state (14 atoms, 49 k-points, further k-points of its own for the field's response): 91 s on 4 vCPUs (Intel Xeon 6975P-C).", "pydefect, finite-size charge corrections, 9 runs: 2 to 4 s each on 4 vCPUs (AMD EPYC), summing to 28 s.", "Its runs, timed or not, include those on the perfect crystal, and any on an element, but not those behind its hull of competing phases."]}}